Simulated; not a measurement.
{"formula": "BaTaH7", "space_group": "P2_1", "property": "electric field gradients and quadrupole couplings", "method": {"name": "r²SCAN", "program": "dft", "known_error": "In our tests on 74 crystals, 83 quadrupole couplings of various elements lay typically 10% from the measured ones, and within 25% four times in five, though small ones can be far off."}, "notes": ["The gradients are for atoms at rest. Vzz is the tensor's principal value of largest size. A coupling is the size of eQVzz/h, for the isotope's tabulated quadrupole moment Q (Stone, IAEA, INDC(NDS)-0833, 2021). A site's number counts its element's sites in the structure's order.", "Spin–orbit coupling is left out, which can move the gradients at and beside Ta. In our tests it moved some heavy elements' by next to nothing, and Bi's in Bi₂Se₃ by over half.", "Our tests had no ²H.", "The remaining notes are on the crystal's structure and ground state.", "The gap in r²SCAN is typically 20 to 30% too narrow, by our tests."], "caution": "Some of these results are doubtful; see the notes after them.", "structure": {"cell": {"a": 5.737, "b": 5.157, "c": 7.026, "beta": 111.79}, "sites": [["Ba", "2a", 0.1418, 0, 0.2967], ["Ta", "2a", 0.4089, -0.0136, 0.8743], ["H", "2a", 0.0869, 0.0024, 0.8783], ["H", "2a", 0.1949, 0.8054, 0.6532], ["H", "2a", 0.2508, 0.2135, 0.6581], ["H", "2a", 0.2863, 0.3797, 0.9505], ["H", "2a", 0.3587, 0.7545, 0.0709], ["H", "2a", 0.4341, 0.466, 0.3134], ["H", "2a", 0.4955, 0.6398, 0.8537]], "relaxed_in": "r²SCAN", "starting_structure": "a guess, made by putting other elements into another crystal's structure, and relaxing or resizing it with learned potentials"}, "values": {"sites": {"Ba": {"Vzz_1e21_V_per_m2": -6.63, "asymmetry": 0.6, "Vzz_axis": "at 68° to the line to its nearest atom, an H", "isotope": "137Ba", "quadrupole_coupling_size_MHz": 37.8, "highest_NQR_line_MHz": 20.0}, "Ta": {"Vzz_1e21_V_per_m2": -20.7, "asymmetry": 0.34, "isotope": "181Ta", "quadrupole_coupling_size_MHz": 1585, "highest_NQR_line_MHz": 336}, "H1": {"Vzz_1e21_V_per_m2": 0.68, "asymmetry": 0.08, "isotope": "2H", "quadrupole_coupling_size_MHz": 0.047, "highest_NQR_line_MHz": 0.036}, "H2": {"Vzz_1e21_V_per_m2": 0.8, "asymmetry": 0.47, "isotope": "2H", "quadrupole_coupling_size_MHz": 0.055, "highest_NQR_line_MHz": 0.048}, "H3": {"Vzz_1e21_V_per_m2": 0.72, "asymmetry": 0.28, "isotope": "2H", "quadrupole_coupling_size_MHz": 0.05, "highest_NQR_line_MHz": 0.041}, "H4": {"Vzz_1e21_V_per_m2": 0.94, "asymmetry": 0.31, "isotope": "2H", "quadrupole_coupling_size_MHz": 0.065, "highest_NQR_line_MHz": 0.053}, "H5": {"Vzz_1e21_V_per_m2": -0.77, "asymmetry": 0.98, "isotope": "2H", "quadrupole_coupling_size_MHz": 0.053, "highest_NQR_line_MHz": 0.053}, "H6": {"Vzz_1e21_V_per_m2": 0.74, "asymmetry": 0.08, "isotope": "2H", "quadrupole_coupling_size_MHz": 0.051, "highest_NQR_line_MHz": 0.04}, "H7": {"Vzz_1e21_V_per_m2": -0.68, "asymmetry": 1.0, "isotope": "2H", "quadrupole_coupling_size_MHz": 0.047, "highest_NQR_line_MHz": 0.047}}}, "ground_state": {"method": "r²SCAN", "program": "dft", "energy_above_hull_meV_per_atom": 0, "magnetic_order": "none"}, "notes_on_the_results": {"notes": ["Where the asymmetry is near 1, Vzz's sign and axis say little."]}, "run_times": {"this_property": ["r²SCAN single point with electric field gradients (18 atoms, 200 k-points): 6 s on 16 vCPUs (AMD EPYC)."]}}